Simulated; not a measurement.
{"formula": "CsCuTe", "space_group": "C2/m", "property": "Bader charges", "method": {"name": "r²SCAN+rVV10, with Bader's analysis of the density", "program": "our DFT code", "known_error": "In our tests on over 100 crystals, our DFT code's and VASP's mean charges of an element differed by 0.01 e in the median, and by about 0.3 e at most, in perchlorates, where our DFT code's match a calculation with all the electrons."}, "notes": ["A Bader charge is not an oxidation state: in a salt it's usually smaller, and in an alloy it also counts how the atoms share the space.", "Our own script averages the atoms' charges, and gives any maximum of the density on a bond between two like atoms of a non-metal or metalloid to those atoms.", "The values leave out spin–orbit coupling.", "The remaining notes are on the crystal's structure and ground state.", "r²SCAN+rVV10 puts Cu's and Ag's filled d levels too high, so such a compound's gap is typically 0.6 to 1.1 eV too narrow, and can close."], "caution": "The crystal's structure or ground state is in some doubt; see the notes after the results.", "structure": {"cell": {"a": 14.39, "b": 4.357, "c": 6.713, "beta": 103.01}, "sites": [["Cs", "4i", 0.0966, 0, 0.2985], ["Cu", "4i", 0.2173, 0, 0.9199], ["Te", "4i", 0.3693, 0, 0.2176]], "relaxed_in": "r²SCAN+rVV10", "starting_structure": "a calculated one from the Open Quantum Materials Database"}, "values": {"mean_charges_e": {"Cs": 0.75, "Cu": 0.1, "Te": -0.85}, "mean_basin_volumes_Å3": {"Cs": 39.2, "Cu": 17.9, "Te": 45.4}}, "ground_state": {"method": "r²SCAN+rVV10", "program": "our DFT code", "energy_above_hull_meV_per_atom": 0, "magnetic_order": "none"}, "notes_on_the_results": {"notes": ["The remaining notes are on the crystal's structure and ground state.", "Only estimates put some other structures of this formula higher, so one may still be lower. They rest partly on a stored DFT result in our DFT code's r²SCAN, shifted by a fit to the scale of our DFT code's r²SCAN+rVV10, and partly on structures that a learned potential relaxed, and DFT didn't."]}, "run_times": {"this_property": ["Our DFT code, r²SCAN+rVV10 single point with Bader charges (6 atoms, 200 k-points): 45 s on 4 vCPUs (Intel Xeon)."]}}